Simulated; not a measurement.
{"formula": "La2O", "space_group": "P4/mmm", "property": "orbital make-up of the electronic states", "method": {"name": "r²SCAN, with Löwdin's projections of the states", "program": "our DFT code", "known_error": "In our tests on 61 crystals, our DFT code and VASP agreed within 0.05 eV on a centre and 1 point on a share nine times in ten, but another choice of orbitals often changes a share by 10 to 60% of itself, and typically moves a centre by 0.1 eV, or by 0.3 for an early metal's d and 0.7 for a metal's p."}, "notes": ["Our DFT code projects the states on free atoms' orbitals, made orthogonal by Löwdin's method, and our own script averages over energy, so counts and shares are approximate.", "A shell's centre is the mean energy of the middle 80% of its filled states, over all its element's atoms, and its marks are the means around their 10% and 90% points. Its count includes its share of the bonds, so a formally empty shell has one too.", "What a shell has below the lowest energy that is counted, as in the 2s bands of N, O and F, is left out, so its count can be short.", "Energies are from the Fermi level, and states are counted down to −12 eV. A shell may have gaps between its marks, so its centre is a mean and needn't be a level. Weight in a distant band can pull a mark far out, and the centre too.", "Densities of states are of both spins, and are converged to about 5%, except beside narrow peaks and in dips. Those at the Fermi level are averaged over about 0.1 eV, so beside a steep edge they take in its tail.", "The rest of the states lies in shells that aren't named, such as most elements' outer s, or in no orbital, as between the atoms. Most metals' empty p shells aren't projected on, so their neighbours' counts and shares take in part of that weight.", "The d shell of La is wide enough to take in part of the neighbours' states, so its weight in the filled states and at the Fermi level can be too high.", "The f shell of La is empty in the free atom, so its count is mixed in from other states, and its weight in the filled states and at the Fermi level depends much on the projection."], "values": {"filled_shells": {"La 5d": {"electrons_per_atom": 2.0, "centre_eV": -1.47, "lower_mark_eV": -5.2, "upper_mark_eV": -0.2}, "La 4f": {"electrons_per_atom": 0.2, "centre_eV": -2.05, "lower_mark_eV": -5.1, "upper_mark_eV": -0.1}, "O 2p": {"electrons_per_atom": 4.7, "centre_eV": -4.85, "lower_mark_eV": -5.6, "upper_mark_eV": -4.1}}, "states_at_the_fermi_level_per_eV_per_atom": 0.99, "mean_states_per_eV_per_atom_in_ranges_from_the_fermi_level": {"−1.5 to 0 eV": 0.76, "−0.3 to 0 eV": 0.96, "0 to 0.3 eV": 0.88, "0 to 1.5 eV": 0.84}, "shares_at_the_fermi_level_percent": {"La 5d": 79, "La 4f": 9, "O 2p": 3, "the rest": 8}, "states_at_the_fermi_level_per_eV_per_atom_of_its_element": {"La 5d": 1.18, "La 4f": 0.14, "O 2p": 0.1}}, "structure": {"cell": {"a": 3.674, "c": 5.127}, "sites": [["La", "1a", 0, 0, 0], ["La", "1d", 0.5, 0.5, 0.5], ["O", "1b", 0, 0, 0.5]], "relaxed_in": "r²SCAN", "starting_structure": "a calculated one from the Alexandria database"}, "ground_state": {"method": "r²SCAN", "program": "our DFT code", "energy_above_hull_meV_per_atom": 40, "magnetic_order": "none"}, "notes_on_the_results": {"notes": ["Within 1.5 eV of the Fermi level the density of states, per eV and atom and averaged over about 0.1 eV, is highest (1.28) at the upper end of that range. Within 1.5 eV of the Fermi level it is lowest (0.46) at the lower end of that range."]}, "run_times": {"this_property": ["Our DFT code, r²SCAN single point with density of states (3 atoms, 700 k-points, 4,212-point k-mesh for the density of states): 15 s on 4 vCPUs (AMD EPYC)."]}}